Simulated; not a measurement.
{"formula": "Y3PdCd3Ge2", "space_group": "P-62m", "property": "relaxed structure and formation energy", "method": {"name": "r²SCAN", "program": "dft", "known_error": "On alloys and other crystals with few anions or none in our tests, it missed measured formation enthalpies by 0.05 eV per atom and volumes by 1.5% on average. Its competing phases and elements may have used any of our builds. Put on one zero, their energies agreed within 0.13 meV per atom in nine of ten, but about one magnetic run in fifty ended in another state."}, "notes": ["A learned potential took the relaxation's first steps, and DFT finished it. No distortion of lower symmetry was looked for, except any that an order of spins or orbitals brings, so the crystal may be unstable against one.", "The hull is built from a list of measured and predicted phases of these elements, in the same method. Most of those were relaxed by a learned potential and then loosely by DFT, which in a few left the potential's cell as it was.", "In our tests the cohesive energies of 22 transition metals missed by 0.4 eV per atom on average, and a compound carries its elements' errors in proportion.", "The states at the Fermi level are averaged over about 0.1 eV.", "Our list of phases has no other structure of this formula, so none was compared."], "structure": {"cell": {"a": 7.291, "c": 4.255}, "sites": [["Y", "3f", 0.4115, 0, 0], ["Pd", "1a", 0, 0, 0], ["Cd", "3g", 0.7547, 0, 0.5], ["Ge", "2d", "1/3", "2/3", 0.5]], "relaxed_in": "r²SCAN", "before_relaxation": {"source": "a guess, made by putting other elements into another crystal's structure, and relaxing or resizing it with learned potentials", "space_group": "P-62m", "cell": {"a": 7.243, "c": 4.296}, "sites": [["Y", "3f", 0.413, 0, 0], ["Pd", "1a", 0, 0, 0], ["Cd", "3g", 0.7567, 0, 0.5], ["Ge", "2d", "1/3", "2/3", 0.5]]}}, "values": {"formation_energy_eV_per_atom": -0.774, "energy_above_hull_meV_per_atom": 0, "cohesive_energy_eV_per_atom": 3.82, "band_gap_eV": 0.0, "states_at_fermi_level_per_eV_per_atom": 0.27, "unenhanced_sommerfeld_coefficient_mJ_per_K2_per_mol_of_atoms": 0.64, "density_g_per_cm3": 7.25, "volume_Å3_per_atom": 21.77, "magnetic_order": "none", "dimensions_of_bonding": 3, "is_polar": false, "nearest_neighbours_Å": {"Pd–Cd": 2.78, "Cd–Ge": 2.81, "Y–Pd": 3.0}, "neighbours": {"Y": "1 Pd at 3.00 Å, 4 Ge at 3.06 Å and 6 Cd (2 at 3.28 and 4 at 3.37 Å)", "Pd": "6 Cd at 2.78 Å and 3 Y at 3.00 Å", "Cd": "2 Pd at 2.78 Å, 2 Ge at 2.81 Å, 2 Cd at 3.10 Å and 6 Y (2 at 3.28 and 4 at 3.37 Å)", "Ge": "3 Cd at 2.81 Å and 6 Y at 3.06 Å"}, "shortest_distances_of_other_pairs_Å": {"Y–Y": 3.81}, "lowest_mixture_of_other_formulas": [{"formula": "Y6Cd23Ge", "space_group": "Fm-3m", "share_of_atoms": 0.417, "formation_energy_eV_per_atom": -0.332, "structure_is_by_analogy": true}, {"formula": "YPdGe", "space_group": "Pmmn", "share_of_atoms": 0.312, "formation_energy_eV_per_atom": -1.053, "structure_is_by_analogy": true}, {"formula": "Y4Ge3", "space_group": "I-43d", "share_of_atoms": 0.243, "formation_energy_eV_per_atom": -1.013, "structure_is_by_analogy": true}, {"formula": "YPdCd2", "space_group": "Cmcm", "share_of_atoms": 0.028, "formation_energy_eV_per_atom": -0.589, "structure_is_by_analogy": true}], "energy_above_that_mixture_meV_per_atom": -44}, "notes_on_the_results": {"notes": ["The formation energy is relative to hcp Y (ferromagnetic in r²SCAN, unlike the real metal; the moments lower that metal by about 40 meV per Y atom), fcc Pd (ferromagnetic in r²SCAN, unlike the real metal; the moments lower that metal by about 10 meV per Pd atom), hcp Cd and diamond Ge.", "The relaxed crystal is itself among the listed phases, one built by analogy with a form of Y₃PdAl₃Ge₂.", "No lower state came from starting with parallel spins."]}, "run_times": {"relaxation_and_ground_state": ["The learned potential PET-MAD, first guess at the structure, which DFT may not use (9 atoms): 18 s on 4 vCPUs (AMD EPYC).", "r²SCAN single point, 5 runs (9 atoms): from 13 s (225 k-points, light settings) to 29 s (588 k-points) on 4 vCPUs (Intel Xeon), summing to 1.8 min.", "r²SCAN relaxation (9 atoms, 225 k-points, 6 steps): 29 s on 4 vCPUs (Intel Xeon).", "r²SCAN relaxation (9 atoms, 588 k-points, 4 steps): 18 s on 16 vCPUs (Intel Xeon).", "r²SCAN single point with band energies (9 atoms, 324 k-points, bands at 120 k-points): 17 s on 16 vCPUs (Intel Xeon).", "Together these used 20 vCPU-minutes."]}}